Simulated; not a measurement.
{"formula": "Sr2PtGe3", "space_group": "Fmmm", "property": "Bader charges", "method": {"name": "r²SCAN, with Bader's analysis of the density", "program": "our DFT code", "known_error": "In our tests on over 100 crystals, our DFT code's and VASP's mean charges of an element differed by 0.01 e in the median, and by about 0.3 e at most, in perchlorates, where our DFT code's match a calculation with all the electrons."}, "notes": ["A Bader charge is not an oxidation state: in a salt it's usually smaller, and in an alloy it also counts how the atoms share the space.", "Our own script averages the atoms' charges, and gives any maximum of the density on a bond between two like atoms of a non-metal or metalloid to those atoms.", "Electrons between the atoms, as in an electride, count as an atom's unless the density has a maximum there.", "The values leave out spin–orbit coupling."], "values": {"mean_charges_e": {"Sr": 1.42, "Pt": -1.29, "Ge": -0.52}, "mean_basin_volumes_Å3": {"Sr": 19.5, "Pt": 30.4, "Ge": 25.9}}, "structure": {"cell": {"a": 8.559, "b": 9.272, "c": 14.833}, "sites": [["Sr", "8f", 0.25, 0.25, 0.25], ["Sr", "8h", 0, 0.2458, 0], ["Pt", "8i", 0, 0, 0.167], ["Ge", "8i", 0, 0, 0.3313], ["Ge", "16n", 0.2474, 0, 0.0846]], "relaxed_in": "r²SCAN", "starting_structure": "a calculated one from the Alexandria database"}, "ground_state": {"method": "r²SCAN", "program": "our DFT code", "energy_above_hull_meV_per_atom": 0, "magnetic_order": "none"}, "run_times": {"this_property": ["Our DFT code, r²SCAN single point with Bader charges (12 atoms, 288 k-points): 41 s on 4 vCPUs (AMD EPYC)."]}}